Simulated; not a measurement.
{"material": "amorphous SiO₂/largely crystalline HfO₂ with an oxide layer of 50% Pa and 50% Ta, at 3.6×10¹⁴ cations/cm²", "family": "thinner and thicker dipole layers between amorphous silica and largely crystalline hafnia", "design": {"dopant": "Ta", "codopant": "Pa", "share": 50, "cations": 4}, "added_cations_1e14_per_cm2": {"Pa": 1.81, "Ta": 1.81}, "method": "Learned potentials made this structure. NEP89 quenched the two films, and PET-MAD relaxed them, and then, with every mass set to 25 u, melted the middle of the stack at 5000 K, held it at 3200 K for 4.5 ps, cooled it to 1400 K in 9 ps and then to 100 K, and relaxed it. r²SCAN at 500 eV (PAW, Γ point, dipole correction) then relaxed it for up to 12 steps, towards 0.12 eV/Å. Atoms tagged 0 stayed where the potentials put them, and those tagged 2 moved as one body. The undoped stacks' and crystalline oxides' values were calculated beforehand in the DFT code, with the same PAW files. A threshold shift is the vacuum step of a blank, which is the same stack with a layer of HfO₂, less this stack's. The blank's layer has as many cations as this one. What HSE06 adds to the blank is taken from a blank with eight. No cell was tested for whether bonds still join the silica to the hafnia.", "check_against_measurements": "At this dose the method failed its check. With La, Al and Y, mean shifts from the blank were 0.165 V off, where predicting no shift gives 0.166, though the three came out in the measured order. From the stack with no layer, which wasn't the check's zero, they were 0.05 V off. The measured values were interpolated or scaled from other doses, and the other elements and quantities are unchecked at this one. No measured shift was compared for Pa. Measured with Ta alone, in other stacks: about +0.1 V from a cap of unknown dose (Sato et al., VLSI Symposium 2008).", "limits": "There is no silicon channel, gate metal or fixed charge, and the layer was put at the interface by hand. The potentials have no explicit long-range electrostatics. PET-MAD's energies favour large dipoles more than r²SCAN's do, so it probably exaggerates differences between layers. The slab's free faces can set its gap. The melt's height is fixed by an assumed volume for each oxide, which the added thickness mostly repeats.", "note": "This is one small glass. Its step scatters from glass to glass by 0.6 to 1.2 V, depending on the layer, so only the mean of many is a prediction. A state's shares are as the DFT code divides it among the atoms, and another division would give other shares.", "zero_of_the_shifts": "The blank only adds HfO₂ to HfO₂, which should shift nothing, yet its vacuum step lies 0.21 ± 0.05 V from that of the stack with no layer, for an unknown cause. So the zero of these shifts is unsure by about that much, and those from the blank were mostly more negative than the measured ones.", "threshold_shift_of_all_cells_V": {"mean": -0.216, "standard_error": 0.064, "cells": 125, "mean_from_the_stack_with_no_layer": -0.003}, "r2SCAN": {"vacuum_step_hafnia_less_silica_eV": -0.822, "slab_gap_eV": 2.846, "highest_filled_state_shares": {"O": 0.95, "Si": 0.0, "Hf": 0.04, "Ta": 0.0, "Pa": 0.01}, "lowest_empty_state_shares": {"O": 0.11, "Si": 0.0, "Hf": 0.0, "Ta": 0.0, "Pa": 0.88}, "threshold_shift_V": -1.169, "largest_force_left_eV_per_angstrom": 0.231, "dopants": {"Pa": {"effective_coordination_number": 4.93, "oxygen_bond_angstrom": 2.152, "share_of_its_oxygens_on_Si": 0.42, "share_of_its_oxygens_on_Hf": 0.67}, "Ta": {"effective_coordination_number": 4.26, "oxygen_bond_angstrom": 1.894, "share_of_its_oxygens_on_Si": 0.56, "share_of_its_oxygens_on_Hf": 0.44}}, "Si_O_Si_bridges": 40, "oxygens_on_one_Si": 17, "O_O_bonds": 0}, "structure_from_the_learned_potentials": {"cell_angstrom": [10.5, 10.5, 28.0], "elements": "O O O Si O Si O Si O O O Si Si O Si O Si O O Si O O O Si Si O O O Si Si O Si O Si O Si O Si O Si O O Si O Si O O O O Si O O O O O O O O O O Si O Si O Si O O O O O Si O Hf Hf O Hf O O O O O O Hf O Hf Hf O Hf O Hf O O O O O Hf Hf Hf O O Hf O Hf O O O O Hf Hf O O O Hf O O O Hf O O Hf O O O Hf O O O O O O Hf O Hf O O O Hf O O Hf O O Hf O O O O O O Ta Ta O O O O O Pa Pa", "tags": "11101001101000111110100100000011100101010110010010110101001111001000111022211212212212111122111211121212112121212212112221222121211121221212122111111111111111", "positions_angstrom": [[2.729, 5.813, 9.951], [1.67, 2.262, 13.44], [1.956, 9.413, 10.089], [3.048, 6.274, 8.441], [5.861, 5.913, 9.943], [3.704, 4.766, 5.976], [3.866, 1.414, 7.486], [5.591, 9.839, 10.669], [9.653, 1.28, 14.329], [5.513, 8.206, 5.361], [2.349, 2.899, 16.831], [8.765, 9.824, 6.294], [5.03, 0.634, 8.303], [2.208, 0.648, 5.537], [0.757, 9.2, 11.246], [4.848, 9.352, 11.997], [5.653, 7.261, 9.011], [9.227, 4.323, 13.526], [8.358, 1.739, 9.869], [8.962, 6.721, 6.485], [6.182, 3.169, 10.623], [8.94, 5.704, 7.765], [10.147, 10.12, 5.449], [2.413, 4.713, 11.082], [7.987, 1.631, 8.28], [7.657, 6.452, 5.514], [0.04, 3.918, 8.922], [5.44, 9.821, 7.412], [5.764, 9.775, 5.804], [8.961, 4.293, 8.561], [3.913, 10.084, 14.706], [7.612, 3.973, 13.303], [0.91, 1.38, 9.122], [3.611, 1.467, 5.886], [2.461, 5.691, 5.373], [6.724, 4.736, 10.658], [8.666, 0.412, 7.484], [7.243, 1.97, 11.045], [1.766, 6.825, 7.62], [0.904, 10.254, 9.111], [6.324, 6.992, 7.558], [8.154, 4.612, 9.912], [3.498, 4.658, 13.831], [6.371, 1.542, 8.353], [6.106, 6.777, 5.953], [10.246, 6.6, 15.398], [8.414, 3.063, 7.631], [5.112, 5.533, 5.55], [1.679, 0.922, 15.538], [1.471, 6.856, 6.011], [6.199, 8.558, 9.864], [10.154, 9.784, 10.124], [4.819, 0.511, 5.209], [3.544, 3.235, 14.663], [8.879, 8.308, 6.89], [2.092, 5.317, 14.251], [3.632, 4.993, 7.596], [3.628, 3.132, 5.563], [1.043, 5.136, 11.855], [10.415, 2.516, 11.379], [5.669, 8.609, 18.389], [7.002, 5.05, 12.23], [1.202, 9.896, 5.956], [1.726, 8.403, 5.476], [2.07, 2.515, 15.14], [1.096, 9.805, 7.56], [4.09, 7.516, 8.639], [7.354, 10.024, 5.477], [6.58, 0.38, 14.609], [2.176, 3.301, 10.333], [0.694, 2.765, 9.944], [10.402, 6.494, 5.743], [4.108, 9.406, 22.357], [9.365, 9.402, 22.369], [5.255, 0.654, 22.791], [2.601, 9.528, 18.608], [1.545, 5.895, 17.197], [0.328, 2.402, 20.972], [4.251, 6.088, 16.964], [5.58, 5.905, 20.972], [5.251, 4.156, 22.786], [5.672, 8.0, 14.361], [4.104, 5.903, 22.356], [8.111, 2.402, 20.786], [4.038, 7.538, 15.597], [1.446, 0.654, 21.254], [7.156, 4.093, 19.232], [0.538, 7.729, 16.987], [5.45, 8.77, 16.781], [7.969, 5.832, 18.533], [0.331, 9.403, 20.974], [8.106, 5.905, 20.785], [1.859, 0.809, 19.181], [0.242, 9.647, 17.808], [4.164, 4.22, 18.833], [1.441, 7.652, 21.25], [5.519, 4.48, 16.145], [3.283, 2.431, 18.563], [6.838, 7.621, 19.034], [2.815, 0.658, 22.73], [10.08, 0.468, 16.243], [0.008, 7.648, 22.784], [3.046, 5.866, 18.639], [5.25, 7.654, 22.787], [2.496, 7.822, 14.189], [7.442, 2.106, 17.313], [8.069, 0.654, 22.747], [1.851, 9.727, 14.32], [4.105, 2.403, 22.359], [4.106, 0.5, 18.071], [2.854, 5.9, 20.767], [4.243, 8.121, 18.957], [1.442, 4.152, 21.252], [2.86, 9.414, 20.769], [10.176, 2.186, 17.348], [5.586, 9.406, 20.977], [8.657, 2.624, 18.749], [9.502, 4.52, 18.265], [2.811, 4.155, 22.725], [9.363, 2.399, 22.369], [0.326, 5.9, 20.969], [9.05, 0.734, 19.242], [8.065, 7.654, 22.742], [6.696, 4.154, 21.268], [0.008, 4.15, 22.786], [4.982, 2.64, 16.893], [2.858, 2.401, 20.768], [9.353, 7.432, 18.139], [2.812, 7.656, 22.719], [2.56, 8.558, 16.728], [8.714, 9.442, 18.65], [8.321, 10.112, 16.769], [9.36, 5.9, 22.368], [0.637, 3.452, 15.186], [8.065, 4.153, 22.742], [8.115, 9.411, 20.786], [0.654, 4.045, 17.227], [0.012, 0.651, 22.789], [1.186, 10.105, 12.521], [6.7, 0.655, 21.271], [0.309, 7.793, 11.909], [5.585, 2.404, 20.978], [6.695, 7.655, 21.269], [1.654, 7.677, 19.094], [6.969, 5.523, 16.896], [4.564, 0.172, 9.747], [7.835, 2.518, 12.472], [6.632, 0.465, 11.275], [4.619, 5.58, 14.559], [10.349, 2.635, 13.302], [5.435, 9.682, 13.781], [6.515, 10.047, 18.694], [1.66, 4.067, 19.058], [0.23, 9.163, 15.301], [3.599, 4.599, 12.207], [6.733, 3.814, 14.62], [0.438, 6.335, 13.521], [6.021, 0.759, 16.774]]}, "structure_after_r2SCAN": {"cell_angstrom": [10.5, 10.5, 28.0], "elements": "O O O Si O Si O Si O O O Si Si O Si O Si O O Si O O O Si Si O O O Si Si O Si O Si O Si O Si O Si O O Si O Si O O O O Si O O O O O O O O O O Si O Si O Si O O O O O Si O Hf Hf O Hf O O O O O O Hf O Hf Hf O Hf O Hf O O O O O Hf Hf Hf O O Hf O Hf O O O O Hf Hf O O O Hf O O O Hf O O Hf O O O Hf O O O O O O Hf O Hf O O O Hf O O Hf O O Hf O O O O O O Ta Ta O O O O O Pa Pa", "tags": "11101001101000111110100100000011100101010110010010110101001111001000111022211212212212111122111211121212112121212212112221222121211121221212122111111111111111", "positions_angstrom": [[2.681, 5.83, 9.94], [1.896, 2.3, 13.268], [2.058, 9.472, 10.033], [3.048, 6.274, 8.441], [5.863, 5.897, 9.922], [3.704, 4.766, 5.976], [3.866, 1.414, 7.486], [5.508, 9.781, 10.631], [9.909, 1.602, 14.232], [5.513, 8.206, 5.361], [2.598, 3.389, 16.506], [8.765, 9.824, 6.294], [5.03, 0.634, 8.303], [2.208, 0.648, 5.537], [0.88, 9.212, 11.193], [4.738, 9.264, 11.9], [5.655, 7.248, 9.006], [9.335, 4.458, 13.379], [8.29, 1.638, 9.896], [8.962, 6.721, 6.485], [6.154, 3.137, 10.621], [8.94, 5.704, 7.765], [10.147, 10.12, 5.449], [2.539, 4.683, 11.058], [7.987, 1.631, 8.28], [7.657, 6.452, 5.514], [0.04, 3.918, 8.922], [5.44, 9.821, 7.412], [5.764, 9.775, 5.804], [8.961, 4.293, 8.561], [4.154, 10.331, 14.374], [7.731, 4.04, 13.286], [0.957, 1.396, 9.041], [3.611, 1.467, 5.886], [2.461, 5.691, 5.373], [6.703, 4.708, 10.654], [8.666, 0.412, 7.484], [7.22, 1.964, 11.091], [1.766, 6.825, 7.62], [0.961, 10.274, 9.091], [6.324, 6.992, 7.558], [8.135, 4.569, 9.903], [3.93, 4.856, 13.651], [6.371, 1.542, 8.353], [6.106, 6.777, 5.953], [10.66, 6.546, 15.482], [8.414, 3.063, 7.631], [5.112, 5.533, 5.55], [1.951, 1.258, 15.459], [1.471, 6.856, 6.011], [6.219, 8.574, 9.806], [10.237, 9.752, 10.092], [4.819, 0.511, 5.209], [3.824, 3.392, 14.347], [8.879, 8.308, 6.89], [2.576, 5.64, 14.053], [3.632, 4.993, 7.596], [3.628, 3.132, 5.563], [1.222, 4.949, 11.988], [10.48, 2.531, 11.253], [5.984, 9.108, 18.108], [6.996, 5.048, 12.208], [1.202, 9.896, 5.956], [1.726, 8.403, 5.476], [2.34, 2.812, 14.878], [1.096, 9.805, 7.56], [4.09, 7.516, 8.639], [7.354, 10.024, 5.477], [6.735, 0.791, 14.373], [2.276, 3.304, 10.251], [0.784, 2.781, 9.86], [10.402, 6.494, 5.743], [4.469, 9.933, 22.043], [9.726, 9.928, 22.055], [5.616, 1.18, 22.477], [2.921, 10.082, 18.302], [2.119, 6.429, 16.914], [0.689, 2.928, 20.658], [4.748, 6.73, 16.722], [5.941, 6.432, 20.658], [5.612, 4.683, 22.472], [6.011, 8.399, 14.118], [4.465, 6.429, 22.042], [8.472, 2.928, 20.472], [4.344, 8.029, 15.312], [1.807, 1.18, 20.94], [7.505, 4.624, 18.92], [0.918, 8.16, 16.816], [5.755, 9.301, 16.509], [8.365, 6.351, 18.242], [0.692, 9.93, 20.66], [8.467, 6.432, 20.471], [2.171, 1.365, 18.858], [0.606, 10.103, 17.615], [4.629, 4.755, 18.231], [1.802, 8.179, 20.936], [5.83, 4.93, 16.185], [3.599, 2.919, 18.197], [7.185, 8.136, 18.721], [3.176, 1.185, 22.416], [10.405, 0.956, 16.156], [0.369, 8.174, 22.47], [3.512, 6.446, 18.36], [5.611, 8.18, 22.473], [2.601, 8.101, 14.07], [7.713, 2.584, 17.129], [8.43, 1.18, 22.433], [2.042, 10.05, 14.185], [4.466, 2.929, 22.045], [4.418, 0.938, 17.817], [3.214, 6.426, 20.453], [4.578, 8.579, 18.696], [1.803, 4.678, 20.938], [3.22, 9.941, 20.455], [10.478, 2.806, 16.981], [5.947, 9.933, 20.663], [9.024, 3.16, 18.442], [9.923, 5.061, 18.064], [3.172, 4.681, 22.411], [9.724, 2.926, 22.055], [0.687, 6.427, 20.655], [9.452, 1.249, 18.854], [8.426, 8.18, 22.428], [7.057, 4.68, 20.954], [0.368, 4.677, 22.472], [5.212, 2.968, 16.65], [3.219, 2.928, 20.454], [9.71, 7.944, 17.909], [3.172, 8.182, 22.405], [2.892, 9.11, 16.435], [9.022, 9.922, 18.389], [8.613, 10.577, 16.522], [9.721, 6.426, 22.054], [0.98, 3.885, 14.785], [8.426, 4.679, 22.428], [8.476, 9.938, 20.472], [0.993, 4.682, 16.855], [0.373, 1.177, 22.475], [1.204, 10.187, 12.423], [7.061, 1.181, 20.957], [0.576, 7.755, 11.836], [5.946, 2.93, 20.664], [7.056, 8.181, 20.955], [2.002, 8.174, 18.788], [7.402, 5.991, 16.604], [4.555, 0.214, 9.746], [7.864, 2.568, 12.451], [6.518, 0.438, 11.439], [5.014, 5.781, 14.41], [10.599, 2.888, 13.122], [5.704, 10.044, 13.442], [6.828, 10.553, 18.42], [2.088, 4.598, 18.718], [0.454, 9.442, 15.186], [3.871, 4.716, 12.015], [6.95, 3.942, 14.664], [0.806, 6.452, 13.537], [6.359, 1.21, 16.484]]}, "run_times": ["melt and quench of 2 cells with the learned potential PET-MAD, 64 runs (158 atoms): 1,996 to 6,061 s each on 4 vCPUs (AMD EPYC, Intel Xeon).", "r²SCAN relaxation, 128 runs (158 atoms): 222 to 3,724 s each on 16 vCPUs (AMD EPYC, Intel Xeon).", "HSE06 single point, 4 runs (158 atoms): 370 to 707 s each on 16 vCPUs (AMD EPYC, Intel Xeon)."]}